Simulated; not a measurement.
{"material": "Pm-3m LaPd₃(110) on Pbcn V₂C(110)", "family": "joints between two conductors", "design": {"substrate": "V2C", "film": "LaPd3", "fit": 1}, "method": "One abrupt interface between two stoichiometric slabs in vacuum, at 0 K, with the film strained to the substrate. Indices are on the axes of each space group's standard setting. Each crystal was relaxed beforehand in r²SCAN+rVV10 in VASP. The learned potential PET-MAD ranked its faces and endings, and with D3 chose the arrangement, and but for magnetic metals and some other magnets set the film's thinning and inner displacements and each slab's far face, which DFT holds as they are. r²SCAN+rVV10 in our DFT code (PAW, 480 eV, dipole correction) relaxed up to 6 Å on each side of the interface, and the same atoms of each slab alone, for up to three pairs of endings. The values are those of the pair with the highest work of separation less the cost of its two cuts, which is the potential's less what the bare slabs gain in DFT.", "check_against_measurements": {"summary": "The works were compared with published values for 30 pairs. The 6 pairs of solid elements, whose values rest on estimated surface energies, were 0.27 J/m² off (root mean square), but the 24 of a metal on a carbide, nitride or boride, mostly measured as liquid drops and then raised by 28% (the median by which the solid metals' calculated surface energies exceed their liquids' measured surface tensions), were 1.3 J/m² too high on average, and their differences hardly beat predicting none (1.15 against 1.26 J/m²). The work functions of 41 faces, nearly all of elements, were 0.31 eV off, and 0.11 eV too low on average. Works between other compounds, and the distance, are unchecked. About a fifth of the library was added after this comparison: most of its magnets, ordered alloys and semimetals, every crystal of over 24 atoms, and those with Pr, Nd or a noble gas.", "properties": {"work of separation": {"bar": "missed, with an error in a change of 1.18 J/m², against a bar of 0.45 and 1.44 for predicting no change", "least_change_taken_as_resolved": "1.45 J/m²"}, "contact potential": {"bar": "missed, with an error in a change of 0.41 eV, against a bar of 0.30 and 0.82 for predicting no change", "least_change_taken_as_resolved": "0.45 eV"}}}, "warnings": ["Nothing tests how far the two crystals would react in time, or whether this interface could be grown. Other faces, endings or oxygen contents can give very different values."], "substrate": {"formula": "V2C", "space_group": "Pbcn", "lattice_lengths_A": [4.504, 5.737, 4.997], "face": "(110)", "cells_in_the_ending": 1, "outer_planes_before_relaxing": "V₂, V₂ at 0.9 Å, V₂C₂ at 1.7 Å, V₂C₂ at 2.7 Å", "on_the_relaxed_bare_face": "each element's outermost atom lies at a depth of 0.0 Å for V and 1.4 Å for C", "bare_work_function_eV": 3.81}, "film": {"formula": "LaPd3", "space_group": "Pm-3m", "lattice_lengths_A": [4.184, 4.184, 4.184], "face": "(110)", "cells_in_the_ending": 1, "outer_planes_before_relaxing": "Pd₂, LaPd at 1.5 Å, Pd₂ at 3.0 Å", "on_the_relaxed_bare_face": "each element's outermost atom lies at a depth of 0.0 Å for Pd and 1.1 Å for La", "note": "The lattice lengths are the unstrained crystal's, and the bare levels the strained film's.", "bare_work_function_eV": 4.22}, "fit": "3 cells of LaPd₃(110) on 2 of V₂C(110), with [1-11] along [1-10], in 72.9 Å² and 144 atoms; the film is strained by +0.7% and −2.5% in the plane and +1.2% along its normal", "values": {"work_of_separation_J_per_m2": 4.39, "shortest_distance_across_A": 2.46, "contact_potential_eV": 0.41}, "standard_errors": {}, "definitions": {"work_of_separation_J_per_m2": "The energy to part the interface into two relaxed slabs, with the film still strained.", "shortest_distance_across_A": "The shortest distance between an atom of the substrate and one of the film.", "contact_potential_eV": "The film's work function less the substrate's, on the bare faces that join."}, "search": ["the learned potential PET-MAD, with D3's dispersion, relaxed 96 placings of 9 pairs of endings, and has a work of separation of 4.57 J/m² for this one", "V₂C ends, before relaxing and in one cell of its face, in V₂, V₂ at 0.9 Å, V₂C₂ at 1.7 Å, V₂C₂ at 2.7 Å", "LaPd₃ ends, before relaxing and in one cell of its face, in Pd₂, LaPd at 1.5 Å, Pd₂ at 3.0 Å"], "other_endings": ["in the same DFT with V₂C ending in V₂, V₂C₂ at 0.9 Å, V₂C₂ at 1.8 Å, V₂ at 2.7 Å, which ranks 0.34 J/m² behind: contact potential +0.97 eV and work of separation 3.83 J/m², with a bare work function of 3.25 eV for V₂C and Pd–C nearest across (its joined cell's furthest atom, of V, moved 0.36 Å)", "in the same DFT with LaPd₃ ending in Pd, LaPd at 1.5 Å, Pd₂ at 3.0 Å (the cut goes through a plane of Pd₂, and leaves it partly filled, with Pd), which ranks 0.65 J/m² behind: contact potential −0.32 eV and work of separation 3.71 J/m², with a bare work function of 3.50 eV for LaPd₃ and Pd–V nearest across (its joined cell's furthest atom, of Pd, moved 2.62 Å; less sure, for a rearranged joined cell)"], "bonding": "shortest distance across 2.46 Å (Pd–V, the film's atom first); contacts within 1.17 times their covalent radii and 0.7 Å of both atoms' shortest: Pd–V 38.4 per nm² at 2.46–3.15 Å, La–V 2.7 per nm² at 3.03–3.14 Å", "structure": {"cell_A": [[0.0, 7.294, 0.0], [-9.994, 0.0, 0.0], [0.0, 0.0, 38.4]], "symbols": "V V C C C C V V V V V V V V C C C C V V V V V V V V C C C C V V V V V V V V C C C C V V V V V V V V C C C C V V V V V V V V C C C C V V V V V V V V C C C C V V V V V V V V C C C C V V V V V V La Pd Pd Pd La Pd Pd Pd La Pd Pd Pd La Pd Pd Pd La Pd Pd Pd La Pd Pd Pd La Pd Pd Pd La Pd Pd Pd La Pd Pd Pd La Pd Pd Pd La Pd Pd Pd La Pd Pd Pd", "substrate_atoms": 96, "positions_from_the_learned_potential_A": [[-1.99, 3.67, 6.95], [-0.5, 0.02, 6.95], [-1.13, 1.88, 6.83], [-1.37, 5.53, 6.83], [-3.76, 0.6, 7.61], [-3.73, 4.25, 7.61], [-2.96, 6.08, 7.78], [-4.54, 2.43, 7.78], [-2.11, 1.33, 8.49], [-0.39, 4.97, 8.49], [-2.85, 3.82, 9.46], [-4.64, 0.17, 9.46], [-2.13, 6.39, 10.26], [-0.36, 2.74, 10.26], [-1.23, 4.57, 10.31], [-1.26, 0.92, 10.31], [-3.74, 3.41, 11.21], [-3.75, 7.06, 11.21], [-2.88, 1.58, 11.25], [-4.62, 5.22, 11.25], [-2.12, 4.18, 12.08], [-0.38, 0.53, 12.08], [-2.88, 6.58, 12.97], [-4.62, 2.93, 12.97], [-2.12, 1.88, 13.8], [-0.38, 5.52, 13.8], [-1.25, 0.04, 13.85], [-1.25, 3.69, 13.85], [-3.75, 6.19, 14.74], [-3.74, 2.54, 14.74], [-2.88, 4.36, 14.76], [-4.62, 0.71, 14.77], [-2.13, 6.96, 15.61], [-0.37, 3.29, 15.59], [-2.91, 2.05, 16.52], [-4.62, 5.75, 16.52], [-2.13, 4.68, 17.3], [-0.37, 1.02, 17.34], [-1.27, 2.83, 17.32], [-1.24, 6.49, 17.37], [-3.74, 1.7, 18.32], [-3.75, 5.35, 18.26], [-2.84, 7.15, 18.41], [-4.61, 3.52, 18.32], [-2.11, 2.52, 19.09], [-0.4, 6.1, 19.14], [-2.54, 4.82, 19.74], [-4.71, 1.15, 19.97], [-6.99, 3.67, 6.95], [-5.5, 0.02, 6.95], [-6.13, 1.88, 6.83], [-6.36, 5.53, 6.83], [-8.76, 0.6, 7.61], [-8.73, 4.25, 7.61], [-7.95, 6.08, 7.78], [-9.53, 2.43, 7.78], [-7.11, 1.33, 8.49], [-5.38, 4.97, 8.49], [-7.85, 3.82, 9.46], [-9.64, 0.17, 9.46], [-7.13, 6.39, 10.26], [-5.36, 2.74, 10.26], [-6.23, 4.57, 10.31], [-6.26, 0.92, 10.31], [-8.74, 3.41, 11.21], [-8.75, 7.06, 11.21], [-7.88, 1.58, 11.25], [-9.61, 5.22, 11.25], [-7.12, 4.18, 12.08], [-5.38, 0.53, 12.08], [-7.87, 6.58, 12.97], [-9.62, 2.93, 12.97], [-7.12, 1.88, 13.8], [-5.38, 5.52, 13.8], [-6.25, 0.04, 13.85], [-6.25, 3.69, 13.85], [-8.74, 6.19, 14.74], [-8.74, 2.54, 14.73], [-7.87, 4.36, 14.77], [-9.61, 0.7, 14.76], [-7.12, 6.96, 15.63], [-5.36, 3.3, 15.6], [-7.87, 2.05, 16.49], [-9.61, 5.73, 16.51], [-7.11, 4.67, 17.34], [-5.37, 1.03, 17.4], [-6.24, 2.84, 17.34], [-6.25, 6.5, 17.42], [-8.72, 1.68, 18.24], [-8.76, 5.34, 18.29], [-7.83, 7.12, 18.49], [-9.62, 3.51, 18.25], [-7.13, 2.49, 19.06], [-5.37, 6.05, 19.16], [-7.72, 4.62, 19.84], [-9.83, 1.19, 19.75], [-7.97, 3.68, 31.57], [-6.31, 6.1, 31.34], [-8.84, 6.06, 30.11], [-7.11, 1.28, 30.12], [-6.31, 6.1, 28.52], [-7.98, 3.67, 28.62], [-7.14, 1.24, 27.06], [-8.82, 6.1, 27.06], [-7.96, 3.69, 25.56], [-6.3, 6.1, 25.57], [-8.82, 6.1, 24.1], [-7.14, 1.26, 24.12], [-6.31, 6.08, 22.6], [-7.95, 3.7, 22.39], [-7.1, 1.23, 21.19], [-8.9, 6.34, 21.24], [-1.31, 6.11, 31.57], [-9.64, 1.24, 31.34], [-2.18, 1.2, 30.11], [-0.45, 3.71, 30.12], [-9.64, 1.24, 28.52], [-1.31, 6.1, 28.62], [-0.48, 3.68, 27.06], [-2.15, 1.24, 27.06], [-1.32, 6.09, 25.55], [-9.65, 1.25, 25.61], [-2.18, 1.22, 24.09], [-0.47, 3.71, 24.07], [-9.66, 1.33, 22.78], [-1.31, 5.95, 22.43], [-0.3, 3.78, 20.8], [-2.09, 0.98, 21.11], [-4.64, 1.24, 31.57], [-2.98, 3.67, 31.34], [-5.51, 3.63, 30.11], [-3.78, 6.14, 30.12], [-2.98, 3.67, 28.52], [-4.64, 1.24, 28.62], [-3.81, 6.11, 27.06], [-5.48, 3.67, 27.06], [-4.65, 1.24, 25.6], [-2.98, 3.66, 25.54], [-5.48, 3.68, 24.07], [-3.8, 6.08, 24.1], [-2.96, 3.6, 22.56], [-4.68, 1.33, 22.59], [-3.82, 6.33, 21.29], [-5.48, 3.65, 20.86]], "relaxed_positions_A": [[-1.99, 3.67, 6.95], [-0.5, 0.02, 6.95], [-1.13, 1.88, 6.83], [-1.37, 5.53, 6.83], [-3.76, 0.6, 7.61], [-3.73, 4.25, 7.61], [-2.96, 6.08, 7.78], [-4.54, 2.43, 7.78], [-2.11, 1.33, 8.49], [-0.39, 4.97, 8.49], [-2.85, 3.82, 9.46], [-4.64, 0.17, 9.46], [-2.13, 6.39, 10.26], [-0.36, 2.74, 10.26], [-1.23, 4.57, 10.31], [-1.26, 0.92, 10.31], [-3.74, 3.41, 11.21], [-3.75, 7.06, 11.21], [-2.88, 1.58, 11.25], [-4.62, 5.22, 11.25], [-2.12, 4.18, 12.08], [-0.38, 0.53, 12.08], [-2.88, 6.58, 12.97], [-4.62, 2.93, 12.97], [-2.12, 1.88, 13.8], [-0.38, 5.52, 13.8], [-1.25, 0.04, 13.85], [-1.25, 3.69, 13.85], [-3.75, 6.21, 14.74], [-3.75, 2.56, 14.74], [-2.89, 4.37, 14.78], [-4.62, 0.72, 14.79], [-2.12, 6.97, 15.62], [-0.38, 3.31, 15.61], [-2.92, 2.04, 16.52], [-4.62, 5.74, 16.52], [-2.13, 4.68, 17.31], [-0.38, 1.03, 17.36], [-1.27, 2.85, 17.34], [-1.24, 6.5, 17.37], [-3.73, 1.72, 18.34], [-3.78, 5.38, 18.27], [-2.85, 7.17, 18.44], [-4.61, 3.53, 18.36], [-2.1, 2.52, 19.1], [-0.42, 6.13, 19.14], [-2.63, 4.85, 19.76], [-4.64, 1.18, 20.01], [-6.99, 3.67, 6.95], [-5.5, 0.02, 6.95], [-6.13, 1.88, 6.83], [-6.36, 5.53, 6.83], [-8.76, 0.6, 7.61], [-8.73, 4.25, 7.61], [-7.95, 6.08, 7.78], [-9.53, 2.43, 7.78], [-7.11, 1.33, 8.49], [-5.38, 4.97, 8.49], [-7.85, 3.82, 9.46], [-9.64, 0.17, 9.46], [-7.13, 6.39, 10.26], [-5.36, 2.74, 10.26], [-6.23, 4.57, 10.31], [-6.26, 0.92, 10.31], [-8.74, 3.41, 11.21], [-8.75, 7.06, 11.21], [-7.88, 1.58, 11.25], [-9.61, 5.22, 11.25], [-7.12, 4.18, 12.08], [-5.38, 0.53, 12.08], [-7.87, 6.58, 12.97], [-9.62, 2.93, 12.97], [-7.12, 1.88, 13.8], [-5.38, 5.52, 13.8], [-6.25, 0.04, 13.85], [-6.25, 3.69, 13.85], [-8.74, 6.2, 14.74], [-8.74, 2.56, 14.73], [-7.88, 4.37, 14.79], [-9.6, 0.72, 14.77], [-7.11, 6.97, 15.64], [-5.37, 3.32, 15.62], [-7.88, 2.04, 16.48], [-9.6, 5.71, 16.51], [-7.11, 4.68, 17.34], [-5.38, 1.04, 17.4], [-6.24, 2.85, 17.36], [-6.26, 6.51, 17.43], [-8.71, 1.7, 18.24], [-8.77, 5.35, 18.29], [-7.86, 7.13, 18.49], [-9.61, 3.52, 18.32], [-7.11, 2.48, 19.08], [-5.4, 6.08, 19.18], [-7.79, 4.64, 19.87], [-9.79, 1.2, 19.78], [-7.97, 3.65, 31.62], [-6.31, 6.07, 31.39], [-8.84, 6.03, 30.16], [-7.11, 1.25, 30.17], [-6.31, 6.08, 28.57], [-7.97, 3.64, 28.68], [-7.13, 1.22, 27.12], [-8.81, 6.07, 27.11], [-7.96, 3.66, 25.61], [-6.3, 6.07, 25.62], [-8.81, 6.08, 24.16], [-7.13, 1.22, 24.15], [-6.33, 6.06, 22.65], [-7.94, 3.64, 22.36], [-7.08, 1.13, 21.14], [-8.98, 6.28, 21.3], [-1.31, 6.08, 31.62], [-9.64, 1.21, 31.39], [-2.17, 1.17, 30.16], [-0.44, 3.68, 30.17], [-9.64, 1.21, 28.57], [-1.31, 6.07, 28.68], [-0.47, 3.65, 27.12], [-2.15, 1.21, 27.11], [-1.32, 6.07, 25.63], [-9.65, 1.23, 25.64], [-2.19, 1.18, 24.11], [-0.46, 3.67, 24.11], [-9.64, 1.3, 22.8], [-1.34, 5.97, 22.57], [-0.39, 3.8, 20.87], [-2.06, 0.92, 21.08], [-4.64, 1.22, 31.62], [-2.98, 3.64, 31.39], [-5.51, 3.6, 30.16], [-3.78, 6.11, 30.17], [-2.98, 3.64, 28.57], [-4.64, 1.21, 28.68], [-3.8, 6.08, 27.12], [-5.48, 3.64, 27.11], [-4.64, 1.21, 25.66], [-2.98, 3.63, 25.59], [-5.48, 3.64, 24.08], [-3.82, 6.05, 24.15], [-2.95, 3.57, 22.61], [-4.69, 1.32, 22.6], [-3.84, 6.3, 21.36], [-5.47, 3.63, 20.91]], "largest_force_eV_per_A": 0.03}, "run_times": ["structure search with the learned potential PET-MAD and D3 (144 atoms): 535 s on 16 vCPUs (AMD EPYC).", "r²SCAN+rVV10 relaxation of a slab in our DFT code, 7 runs (48 to 144 atoms): 62 to 482 s each on 16 vCPUs (AMD EPYC).", "r²SCAN+rVV10 single point of a slab in our DFT code, 3 runs (144 atoms): 270 to 404 s each on 60 vCPUs (AMD EPYC, Intel Xeon).", "r²SCAN+rVV10 single point of a slab in our DFT code, 4 runs (48 to 96 atoms): 86 to 153 s each on 16 vCPUs (AMD EPYC)."]}